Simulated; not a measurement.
{"series": "Fluorite oxides with 3 Mg on cation sites and 3 anion vacancies, in a cell of 32 formula units, stress-free", "what_changes": "the host", "about": "These values are gathered from the members' own records, and the series may have further members that aren't given here. A pair of members is compared in the methods that have both. The methods disagree on it if two put it in opposite orders, each by more than any stated margin, and it's otherwise too close to tell if one is within that margin. Signs are counted likewise. A percentage is null where the mean size is within the margin. Agreement between methods doesn't show that they're right.", "quantities": [{"quantity": "the monoclinic (P2₁/c) phase's energy over the polar phase's, in meV per formula unit", "methods_and_checks": ["DFT, from structures that the learned potential PET-MAD proposed. Each semilocal functional has its own relaxations, and any other method is a single point on those of r²SCAN+rVV10. The nearest checks against measurements follow, for r²SCAN+rVV10. The tetragonal phase's energy over the monoclinic's at 0 K, against the heats of that change in hot HfO2 and ZrO2: 28% too high on 2 values (mark 30%); the change is 98% off. This missed our marks. Whether the dopants with which one lab found a high remanent polarisation (Y, La, Sr, Ba, Nd, Sm and Er) favour polar over monoclinic HfO2, at 6.25%, more than those with a low one (Al, Ga, In, Mg, Co and Ni): 42 of 42 pairs go the right way. This met our marks. The order within either group wasn't tested. Which way HfO2's phases move with more Y, Sr, Ba, Mg or Ce, against experiment: 5 of 6 go the right way. This met our marks. The wrong one is Mg's."], "members": [{"member": "Hf0.5Zr0.5O2", "r²SCAN+rVV10": -34.2, "r²SCAN": -50.1, "PBEsol": -49.5, "LDA": -37.0, "HSE06": -61.0}, {"member": "HfO2", "r²SCAN+rVV10": -35.8, "r²SCAN": -52.5, "PBEsol": -50.9, "LDA": -39.8, "HSE06": -62.1}, {"member": "ZrO2", "note": "Its own record lists a doubt. Of two searches for the stress-free polar phase, before any neutral vacancy was added, the less distorted cell was kept, which lay 22% of the way to another phase or variant. The other, at 36%, was 7 meV per formula unit lower in r²SCAN+rVV10.", "r²SCAN+rVV10": -27.1, "r²SCAN": -42.7, "PBEsol": -44.0, "LDA": -29.1, "HSE06": -56.6}], "agreement": {"margin": 2.0, "all methods": {"on_each_member's_sign": {"agree": 3, "disagree": 0}, "on_each_pair's_order": {"agree": 2, "disagree": 0, "too_close_to_tell": 1}}, "r²SCAN against r²SCAN+rVV10": {"on_each_member's_sign": {"agree": 3, "disagree": 0}, "on_each_pair's_order": {"agree": 2, "disagree": 0, "too_close_to_tell": 1}, "mean_difference": -16.1, "mean_absolute_difference_as_percent_of_the_mean_size": 49.6, "mean_absolute_difference_in_changes_between_members_as_percent_of_their_mean_size": 12.6}, "PBEsol against r²SCAN+rVV10": {"on_each_member's_sign": {"agree": 3, "disagree": 0}, "on_each_pair's_order": {"agree": 2, "disagree": 0, "too_close_to_tell": 1}, "mean_difference": -15.8, "mean_absolute_difference_as_percent_of_the_mean_size": 48.7, "mean_absolute_difference_in_changes_between_members_as_percent_of_their_mean_size": 20.7}, "LDA against r²SCAN+rVV10": {"on_each_member's_sign": {"agree": 3, "disagree": 0}, "on_each_pair's_order": {"agree": 2, "disagree": 0, "too_close_to_tell": 1}, "mean_difference": -2.93, "mean_absolute_difference_as_percent_of_the_mean_size": 9.1, "mean_absolute_difference_in_changes_between_members_as_percent_of_their_mean_size": 23.0}, "HSE06 against r²SCAN+rVV10": {"on_each_member's_sign": {"agree": 3, "disagree": 0}, "on_each_pair's_order": {"agree": 2, "disagree": 0, "too_close_to_tell": 1}, "mean_difference": -27.5, "mean_absolute_difference_as_percent_of_the_mean_size": 85.1, "mean_absolute_difference_in_changes_between_members_as_percent_of_their_mean_size": 36.8}}}, {"quantity": "the tetragonal (P4₂/nmc) phase's energy over the polar phase's, in meV per formula unit", "methods_and_checks": ["DFT, from structures that the learned potential PET-MAD proposed. Each semilocal functional has its own relaxations, and any other method is a single point on those of r²SCAN+rVV10. The nearest checks against measurements follow, for r²SCAN+rVV10. The tetragonal phase's energy over the monoclinic's at 0 K, against the heats of that change in hot HfO2 and ZrO2: 28% too high on 2 values (mark 30%); the change is 98% off. This missed our marks. Whether the dopants with which one lab found a high remanent polarisation (Y, La, Sr, Ba, Nd, Sm and Er) favour polar over monoclinic HfO2, at 6.25%, more than those with a low one (Al, Ga, In, Mg, Co and Ni): 42 of 42 pairs go the right way. This met our marks. The order within either group wasn't tested. Which way HfO2's phases move with more Y, Sr, Ba, Mg or Ce, against experiment: 5 of 6 go the right way. This met our marks. The wrong one is Mg's."], "members": [{"member": "Hf0.5Zr0.5O2", "r²SCAN+rVV10": -17.1, "r²SCAN": -11.2, "PBEsol": -18.8, "LDA": -32.5, "HSE06": -11.0}, {"member": "HfO2", "note": "In r²SCAN+rVV10 the tetragonal cell is nearer to the cubic phase than to the tetragonal one. Its own record lists a doubt. The cell that is listed as tetragonal is so only on average. It has distorted with the cell's own period, and only 33% of the Hf and Zr that could have eight bonds keep them. An undistorted tetragonal phase would lie higher.", "r²SCAN+rVV10": -24.0, "r²SCAN": -21.5, "PBEsol": -25.4, "LDA": -32.2, "HSE06": -25.3}, {"member": "ZrO2", "note": "Its own record lists a doubt. Of two searches for the stress-free polar phase, before any neutral vacancy was added, the less distorted cell was kept, which lay 22% of the way to another phase or variant. The other, at 36%, was 7 meV per formula unit lower in r²SCAN+rVV10.", "r²SCAN+rVV10": -42.8, "r²SCAN": -35.3, "PBEsol": -41.0, "LDA": -58.5, "HSE06": -35.6}], "agreement": {"margin": 2.0, "all methods": {"on_each_member's_sign": {"agree": 3, "disagree": 0}, "on_each_pair's_order": {"agree": 2, "disagree": 0, "too_close_to_tell": 1}}, "r²SCAN against r²SCAN+rVV10": {"on_each_member's_sign": {"agree": 3, "disagree": 0}, "on_each_pair's_order": {"agree": 3, "disagree": 0}, "mean_difference": 5.3, "mean_absolute_difference_as_percent_of_the_mean_size": 19.0, "mean_absolute_difference_in_changes_between_members_as_percent_of_their_mean_size": 19.5}, "PBEsol against r²SCAN+rVV10": {"on_each_member's_sign": {"agree": 3, "disagree": 0}, "on_each_pair's_order": {"agree": 3, "disagree": 0}, "mean_difference": -0.433, "mean_absolute_difference_as_percent_of_the_mean_size": 5.8, "mean_absolute_difference_in_changes_between_members_as_percent_of_their_mean_size": 13.6}, "LDA against r²SCAN+rVV10": {"on_each_member's_sign": {"agree": 3, "disagree": 0}, "on_each_pair's_order": {"agree": 2, "disagree": 0, "too_close_to_tell": 1}, "mean_difference": -13.1, "mean_absolute_difference_as_percent_of_the_mean_size": 46.8, "mean_absolute_difference_in_changes_between_members_as_percent_of_their_mean_size": 29.2}, "HSE06 against r²SCAN+rVV10": {"on_each_member's_sign": {"agree": 3, "disagree": 0}, "on_each_pair's_order": {"agree": 3, "disagree": 0}, "mean_difference": 4.0, "mean_absolute_difference_as_percent_of_the_mean_size": 17.4, "mean_absolute_difference_in_changes_between_members_as_percent_of_their_mean_size": 33.1}}}, {"quantity": "the polar phase's gap, in eV", "methods_and_checks": ["DFT, from structures that the learned potential PET-MAD proposed. Each semilocal functional has its own relaxations, and any other method is a single point on those of r²SCAN+rVV10. The gap counts a defect's level. The nearest checks against measurements follow. The HSE06 gap, against a film of Hf0.5Zr0.5O2: 6% too high on 1 value (mark 10%). This met our marks."], "members": [{"member": "Hf0.5Zr0.5O2", "r²SCAN+rVV10": 4.12, "r²SCAN": 4.16, "PBEsol": 3.62, "LDA": 3.62, "HSE06": 5.22}, {"member": "HfO2", "r²SCAN+rVV10": 4.14, "r²SCAN": 4.2, "PBEsol": 3.64, "LDA": 3.62, "HSE06": 5.25}, {"member": "ZrO2", "note": "Its own record lists a doubt. Of two searches for the stress-free polar phase, before any neutral vacancy was added, the less distorted cell was kept, which lay 22% of the way to another phase or variant. The other, at 36%, was 7 meV per formula unit lower in r²SCAN+rVV10.", "r²SCAN+rVV10": 4.0, "r²SCAN": 4.03, "PBEsol": 3.54, "LDA": 3.52, "HSE06": 5.1}], "agreement": {"margin": 0.03, "all methods": {"on_each_member's_sign": {"agree": 3, "disagree": 0}, "on_each_pair's_order": {"agree": 2, "disagree": 0, "too_close_to_tell": 1}}, "r²SCAN against r²SCAN+rVV10": {"on_each_member's_sign": {"agree": 3, "disagree": 0}, "on_each_pair's_order": {"agree": 2, "disagree": 0, "too_close_to_tell": 1}, "mean_difference": 0.0433, "mean_absolute_difference_as_percent_of_the_mean_size": 1.1, "mean_absolute_difference_in_changes_between_members_as_percent_of_their_mean_size": 21.4}, "PBEsol against r²SCAN+rVV10": {"on_each_member's_sign": {"agree": 3, "disagree": 0}, "on_each_pair's_order": {"agree": 2, "disagree": 0, "too_close_to_tell": 1}, "mean_difference": -0.487, "mean_absolute_difference_as_percent_of_the_mean_size": 11.9, "mean_absolute_difference_in_changes_between_members_as_percent_of_their_mean_size": 28.6}, "LDA against r²SCAN+rVV10": {"on_each_member's_sign": {"agree": 3, "disagree": 0}, "on_each_pair's_order": {"agree": 2, "disagree": 0, "too_close_to_tell": 1}, "mean_difference": -0.5, "mean_absolute_difference_as_percent_of_the_mean_size": 12.2, "mean_absolute_difference_in_changes_between_members_as_percent_of_their_mean_size": 28.6}, "HSE06 against r²SCAN+rVV10": {"on_each_member's_sign": {"agree": 3, "disagree": 0}, "on_each_pair's_order": {"agree": 2, "disagree": 0, "too_close_to_tell": 1}, "mean_difference": 1.1, "mean_absolute_difference_as_percent_of_the_mean_size": 27.0, "mean_absolute_difference_in_changes_between_members_as_percent_of_their_mean_size": 7.1}}}]}